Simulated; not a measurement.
{"series": "A free film of a compound in the phase polar orthorhombic (Pca2₁) with (001) faces, 6 layers of cations thick, at its crystal's own lattice, with 1 × (F⁻ added on the polarisation's positive face and O replaced by F on its negative one) in the cell", "what_changes": "the compound", "about": "These values are gathered from the members' own records, and the series may have further members that aren't given here. A pair of members is compared in the methods that have both. The methods disagree on it if two put it in opposite orders, each by more than any stated margin, and it's otherwise too close to tell if one is within that margin. Signs are counted likewise. A percentage is null where the mean size is within the margin. Agreement between methods doesn't show that they're right.", "quantities": [{"quantity": "the mean surface energy of its two faces, against free HF and H2O at 0 K, in J/m²", "methods_and_checks": ["Single points, in VASP unless another code is named, on r²SCAN+rVV10 structures that the learned potential PET-MAD searched, at 0 K with static nuclei. One-shot HSE06 is HSE06's energy and levels on r²SCAN+rVV10's orbitals, without self-consistency. It hasn't been checked against measurements. A search with twice the effort, from another seed, found a lower form, by over 0.02 J/m², in 3 of 34 films with an ending or moved ions that keep their phase. The largest gain was 0.09 J/m², or 8% of their mean surface energy. The records give the forms so found, but a film with no such start may have missed as much."], "members": [{"member": "HfO2", "r²SCAN+rVV10": 1.374, "r²SCAN": 1.154, "PBEsol": 1.111, "LDA": 1.247, "one-shot HSE06": 1.079, "HSE06": 1.075}, {"member": "ZrO2", "r²SCAN+rVV10": 1.194, "r²SCAN": 0.992, "PBEsol": 0.965, "LDA": 1.102, "one-shot HSE06": 0.945, "HSE06": 0.943}, {"member": "Hf0.5Zr0.5O2", "r²SCAN+rVV10": 1.27, "r²SCAN": 1.058, "PBEsol": 1.028, "LDA": 1.169, "one-shot HSE06": 1.0, "HSE06": 0.998}], "agreement": {"margin": 0.02, "all methods": {"on_each_member's_sign": {"agree": 3, "disagree": 0}, "on_each_pair's_order": {"agree": 3, "disagree": 0}}, "r²SCAN against r²SCAN+rVV10": {"on_each_member's_sign": {"agree": 3, "disagree": 0}, "on_each_pair's_order": {"agree": 3, "disagree": 0}, "mean_difference": -0.211, "mean_absolute_difference_as_percent_of_the_mean_size": 16.5, "mean_absolute_difference_in_changes_between_members_as_percent_of_their_mean_size": 10.0}, "PBEsol against r²SCAN+rVV10": {"on_each_member's_sign": {"agree": 3, "disagree": 0}, "on_each_pair's_order": {"agree": 3, "disagree": 0}, "mean_difference": -0.245, "mean_absolute_difference_as_percent_of_the_mean_size": 19.1, "mean_absolute_difference_in_changes_between_members_as_percent_of_their_mean_size": 18.9}, "LDA against r²SCAN+rVV10": {"on_each_member's_sign": {"agree": 3, "disagree": 0}, "on_each_pair's_order": {"agree": 3, "disagree": 0}, "mean_difference": -0.107, "mean_absolute_difference_as_percent_of_the_mean_size": 8.3, "mean_absolute_difference_in_changes_between_members_as_percent_of_their_mean_size": 19.4}, "one-shot HSE06 against r²SCAN+rVV10": {"on_each_member's_sign": {"agree": 3, "disagree": 0}, "on_each_pair's_order": {"agree": 3, "disagree": 0}, "mean_difference": -0.271, "mean_absolute_difference_as_percent_of_the_mean_size": 21.2, "mean_absolute_difference_in_changes_between_members_as_percent_of_their_mean_size": 25.6}, "HSE06 against r²SCAN+rVV10": {"on_each_member's_sign": {"agree": 3, "disagree": 0}, "on_each_pair's_order": {"agree": 3, "disagree": 0}, "mean_difference": -0.274, "mean_absolute_difference_as_percent_of_the_mean_size": 21.4, "mean_absolute_difference_in_changes_between_members_as_percent_of_their_mean_size": 26.7}}}, {"quantity": "the film's energy over the compound's usual crystal, against free HF and H2O at 0 K, in meV per cation", "methods_and_checks": ["Single points, in VASP unless another code is named, on r²SCAN+rVV10 structures that the learned potential PET-MAD searched, at 0 K with static nuclei. One-shot HSE06 is HSE06's energy and levels on r²SCAN+rVV10's orbitals, without self-consistency. It hasn't been checked against measurements. A search with twice the effort, from another seed, found a lower form, by over 0.02 J/m², in 3 of 34 films with an ending or moved ions that keep their phase. The largest gain was 0.09 J/m², or 8% of their mean surface energy. The records give the forms so found, but a film with no such start may have missed as much."], "members": [{"member": "HfO2", "r²SCAN+rVV10": 419.4, "r²SCAN": 376.1, "PBEsol": 362.8, "LDA": 388.6, "one-shot HSE06": 365.9, "HSE06": 365.5}, {"member": "ZrO2", "r²SCAN+rVV10": 366.3, "r²SCAN": 325.4, "PBEsol": 320.2, "LDA": 346.2, "one-shot HSE06": 324.8, "HSE06": 324.5}, {"member": "Hf0.5Zr0.5O2", "r²SCAN+rVV10": 388.6, "r²SCAN": 346.3, "PBEsol": 338.6, "LDA": 365.5, "one-shot HSE06": 341.7, "HSE06": 341.5}], "agreement": {"margin": 3.0, "all methods": {"on_each_member's_sign": {"agree": 3, "disagree": 0}, "on_each_pair's_order": {"agree": 3, "disagree": 0}}, "r²SCAN against r²SCAN+rVV10": {"on_each_member's_sign": {"agree": 3, "disagree": 0}, "on_each_pair's_order": {"agree": 3, "disagree": 0}, "mean_difference": -42.2, "mean_absolute_difference_as_percent_of_the_mean_size": 10.8, "mean_absolute_difference_in_changes_between_members_as_percent_of_their_mean_size": 4.5}, "PBEsol against r²SCAN+rVV10": {"on_each_member's_sign": {"agree": 3, "disagree": 0}, "on_each_pair's_order": {"agree": 3, "disagree": 0}, "mean_difference": -50.9, "mean_absolute_difference_as_percent_of_the_mean_size": 13.0, "mean_absolute_difference_in_changes_between_members_as_percent_of_their_mean_size": 19.8}, "LDA against r²SCAN+rVV10": {"on_each_member's_sign": {"agree": 3, "disagree": 0}, "on_each_pair's_order": {"agree": 3, "disagree": 0}, "mean_difference": -24.7, "mean_absolute_difference_as_percent_of_the_mean_size": 6.3, "mean_absolute_difference_in_changes_between_members_as_percent_of_their_mean_size": 20.2}, "one-shot HSE06 against r²SCAN+rVV10": {"on_each_member's_sign": {"agree": 3, "disagree": 0}, "on_each_pair's_order": {"agree": 3, "disagree": 0}, "mean_difference": -47.3, "mean_absolute_difference_as_percent_of_the_mean_size": 12.1, "mean_absolute_difference_in_changes_between_members_as_percent_of_their_mean_size": 22.6}, "HSE06 against r²SCAN+rVV10": {"on_each_member's_sign": {"agree": 3, "disagree": 0}, "on_each_pair's_order": {"agree": 3, "disagree": 0}, "mean_difference": -47.6, "mean_absolute_difference_as_percent_of_the_mean_size": 12.2, "mean_absolute_difference_in_changes_between_members_as_percent_of_their_mean_size": 22.8}}}, {"quantity": "the film's gap, in eV", "methods_and_checks": ["Single points, in VASP unless another code is named, on r²SCAN+rVV10 structures that the learned potential PET-MAD searched, at 0 K with static nuclei. One-shot HSE06 is HSE06's energy and levels on r²SCAN+rVV10's orbitals, without self-consistency. The crystals' ionisation energies in HSE06, one-shot or self-consistent, against 9 from photoemission on oxides and GaN: 7% off on average (our mark is 10%), and 3 are too large in size; the changes between them are 71% off (mark 50%), and 24 of 27 go the right way. This missed our marks. A search with twice the effort, from another seed, found a lower form, by over 0.02 J/m², in 3 of 34 films with an ending or moved ions that keep their phase. The largest gain was 0.09 J/m², or 8% of their mean surface energy. The records give the forms so found, but a film with no such start may have missed as much. One-shot gaps are wider than self-consistent ones by 10% in TiO2, 32% in CeO2, and within 5% of them in our other compounds that had both."], "members": [{"member": "HfO2", "r²SCAN+rVV10": 4.0, "one-shot HSE06": 5.18, "HSE06": 5.14}, {"member": "ZrO2", "r²SCAN+rVV10": 3.53, "one-shot HSE06": 4.77, "HSE06": 4.73}, {"member": "Hf0.5Zr0.5O2", "r²SCAN+rVV10": 3.72, "one-shot HSE06": 4.97, "HSE06": 4.93}], "agreement": {"margin": 0.05, "all methods": {"on_each_member's_sign": {"agree": 3, "disagree": 0}, "on_each_pair's_order": {"agree": 3, "disagree": 0}}, "one-shot HSE06 against r²SCAN+rVV10": {"on_each_member's_sign": {"agree": 3, "disagree": 0}, "on_each_pair's_order": {"agree": 3, "disagree": 0}, "mean_difference": 1.22, "mean_absolute_difference_as_percent_of_the_mean_size": 32.6, "mean_absolute_difference_in_changes_between_members_as_percent_of_their_mean_size": 14.9}, "HSE06 against r²SCAN+rVV10": {"on_each_member's_sign": {"agree": 3, "disagree": 0}, "on_each_pair's_order": {"agree": 3, "disagree": 0}, "mean_difference": 1.18, "mean_absolute_difference_as_percent_of_the_mean_size": 31.6, "mean_absolute_difference_in_changes_between_members_as_percent_of_their_mean_size": 14.9}}}, {"quantity": "the crystal's ionisation energy through the film's faces, as their mean, in eV", "methods_and_checks": ["Single points, in VASP unless another code is named, on r²SCAN+rVV10 structures that the learned potential PET-MAD searched, at 0 K with static nuclei. One-shot HSE06 is HSE06's energy and levels on r²SCAN+rVV10's orbitals, without self-consistency. The crystals' ionisation energies in HSE06, one-shot or self-consistent, against 9 from photoemission on oxides and GaN: 7% off on average (our mark is 10%), and 3 are too large in size; the changes between them are 71% off (mark 50%), and 24 of 27 go the right way. This missed our marks. A search with twice the effort, from another seed, found a lower form, by over 0.02 J/m², in 3 of 34 films with an ending or moved ions that keep their phase. The largest gain was 0.09 J/m², or 8% of their mean surface energy. The records give the forms so found, but a film with no such start may have missed as much. One-shot gaps are wider than self-consistent ones by 10% in TiO2, 32% in CeO2, and within 5% of them in our other compounds that had both."], "members": [{"member": "HfO2", "r²SCAN+rVV10": 7.27, "one-shot HSE06": 8.03, "HSE06": 8.01}, {"member": "ZrO2", "r²SCAN+rVV10": 7.13, "one-shot HSE06": 7.88, "HSE06": 7.85}, {"member": "Hf0.5Zr0.5O2", "r²SCAN+rVV10": 7.24, "one-shot HSE06": 7.99, "HSE06": 7.96}], "agreement": {"margin": 0.05, "all methods": {"on_each_member's_sign": {"agree": 3, "disagree": 0}, "on_each_pair's_order": {"agree": 2, "disagree": 0, "too_close_to_tell": 1}}, "one-shot HSE06 against r²SCAN+rVV10": {"on_each_member's_sign": {"agree": 3, "disagree": 0}, "on_each_pair's_order": {"agree": 2, "disagree": 0, "too_close_to_tell": 1}, "mean_difference": 0.753, "mean_absolute_difference_as_percent_of_the_mean_size": 10.4, "mean_absolute_difference_in_changes_between_members_as_percent_of_their_mean_size": 7.1}, "HSE06 against r²SCAN+rVV10": {"on_each_member's_sign": {"agree": 3, "disagree": 0}, "on_each_pair's_order": {"agree": 2, "disagree": 0, "too_close_to_tell": 1}, "mean_difference": 0.727, "mean_absolute_difference_as_percent_of_the_mean_size": 10.1, "mean_absolute_difference_in_changes_between_members_as_percent_of_their_mean_size": 14.3}}}, {"quantity": "the mean surface stress, in N/m", "methods_and_checks": ["Single points, in VASP unless another code is named, on r²SCAN+rVV10 structures that the learned potential PET-MAD searched, at 0 K with static nuclei. One-shot HSE06 is HSE06's energy and levels on r²SCAN+rVV10's orbitals, without self-consistency. It hasn't been checked against measurements. A search with twice the effort, from another seed, found a lower form, by over 0.02 J/m², in 3 of 34 films with an ending or moved ions that keep their phase. The largest gain was 0.09 J/m², or 8% of their mean surface energy. The records give the forms so found, but a film with no such start may have missed as much."], "members": [{"member": "HfO2", "r²SCAN+rVV10": 0.67}, {"member": "ZrO2", "r²SCAN+rVV10": 0.74}, {"member": "Hf0.5Zr0.5O2", "r²SCAN+rVV10": 0.67}]}, {"quantity": "the vacuum's level beside the polarisation's negative face, over that beside its positive one, in eV", "methods_and_checks": ["Single points, in VASP unless another code is named, on r²SCAN+rVV10 structures that the learned potential PET-MAD searched, at 0 K with static nuclei. One-shot HSE06 is HSE06's energy and levels on r²SCAN+rVV10's orbitals, without self-consistency. It hasn't been checked against measurements. A search with twice the effort, from another seed, found a lower form, by over 0.02 J/m², in 3 of 34 films with an ending or moved ions that keep their phase. The largest gain was 0.09 J/m², or 8% of their mean surface energy. The records give the forms so found, but a film with no such start may have missed as much."], "members": [{"member": "HfO2", "r²SCAN+rVV10": 0.99, "r²SCAN": 0.99, "PBEsol": 0.93, "LDA": 0.94}, {"member": "ZrO2", "r²SCAN+rVV10": 1.08, "r²SCAN": 1.08, "PBEsol": 1.02, "LDA": 1.03}, {"member": "Hf0.5Zr0.5O2", "r²SCAN+rVV10": 0.94, "r²SCAN": 0.94, "PBEsol": 0.88, "LDA": 0.9}], "agreement": {"margin": 0.05, "all methods": {"on_each_member's_sign": {"agree": 3, "disagree": 0}, "on_each_pair's_order": {"agree": 2, "disagree": 0, "too_close_to_tell": 1}}, "r²SCAN against r²SCAN+rVV10": {"on_each_member's_sign": {"agree": 3, "disagree": 0}, "on_each_pair's_order": {"agree": 2, "disagree": 0, "too_close_to_tell": 1}, "mean_difference": 0.0, "mean_absolute_difference_as_percent_of_the_mean_size": 0.0, "mean_absolute_difference_in_changes_between_members_as_percent_of_their_mean_size": 0.0}, "PBEsol against r²SCAN+rVV10": {"on_each_member's_sign": {"agree": 3, "disagree": 0}, "on_each_pair's_order": {"agree": 2, "disagree": 0, "too_close_to_tell": 1}, "mean_difference": -0.06, "mean_absolute_difference_as_percent_of_the_mean_size": 6.0, "mean_absolute_difference_in_changes_between_members_as_percent_of_their_mean_size": 0.0}, "LDA against r²SCAN+rVV10": {"on_each_member's_sign": {"agree": 3, "disagree": 0}, "on_each_pair's_order": {"agree": 2, "disagree": 0, "too_close_to_tell": 1}, "mean_difference": -0.0467, "mean_absolute_difference_as_percent_of_the_mean_size": 4.7, "mean_absolute_difference_in_changes_between_members_as_percent_of_their_mean_size": 7.1}}}, {"quantity": "the polar shift in the film's middle, as a percentage of the crystal's", "methods_and_checks": ["Single points, in VASP unless another code is named, on r²SCAN+rVV10 structures that the learned potential PET-MAD searched, at 0 K with static nuclei. One-shot HSE06 is HSE06's energy and levels on r²SCAN+rVV10's orbitals, without self-consistency. It hasn't been checked against measurements. A search with twice the effort, from another seed, found a lower form, by over 0.02 J/m², in 3 of 34 films with an ending or moved ions that keep their phase. The largest gain was 0.09 J/m², or 8% of their mean surface energy. The records give the forms so found, but a film with no such start may have missed as much."], "members": [{"member": "HfO2", "r²SCAN+rVV10": 111.0}, {"member": "ZrO2", "r²SCAN+rVV10": 111.0}, {"member": "Hf0.5Zr0.5O2", "r²SCAN+rVV10": 111.0}]}]}